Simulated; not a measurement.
{"film": "amorphous In–Ga oxide (In:Ga = 1:2)", "defect": "one H in an oxygen vacancy", "method": "Plane-wave PAW DFT in VASP 6.6.1, with the potentials In_d, Ga_d_GW, Zn, O and H, at 450 eV, in a periodic amorphous cell of about 72 metal atoms, made self-consistent at the one k-point (¼, ¼, ¼). Each run begins with a rough one in PBEsol, which in a charged cell gives a BRMIX warning, as it starts from neutral atoms. Every run is a single point at a structure that r²SCAN relaxed in our DFT code, in a cell that a learned potential had quenched. A defect's structure is a minimum from a search about one site. It needn't be the lowest there, nor its charge the stable one. The cell has one defect for about 100 O, and a uniform background cancels any charge. Its O are matched to the perfect film's by the least movement, which also names any vacant site, and a distance from the defect is from the nearest of that site and its H. r²SCAN and LAK are meta-GGAs, and HSE06 is a screened hybrid. A quadrupole coupling, as NMR sees it, is C_Q = eQV_zz/h, where V_zz is the largest principal value in size of the electric field gradient at the nucleus, with the atoms at rest and no spin. η is that tensor's asymmetry, from 0 to 1, and near 1 the sign of C_Q means little. Q is 2.85783 for ²H, −25.58 for ¹⁷O, 772 for ¹¹⁵In, 107 for ⁷¹Ga and 122 for ⁶⁷Zn, in mb (Pyykkö, Mol. Phys. 116, 1328, 2018), the last good to 8%. The cores are frozen, so their polarisation is left out. The atoms described are any H, any hydroxyl's O, the nearest metal to any H on metal and, where electrons are trapped, the nearby metal or pair of metals whose spheres gain most s electrons in r²SCAN. Beside an H, those must also match the metals that hold the electrons in our DFT code. If that leaves no O or no metal, the most changed one is added, which is that within 4 Å whose 1s level the defect moves most, up or down. In, Ga and Zn count as bonded to O within 2.65, 2.35 and 2.5 Å, and to H within 2.45, 2.2 and 2.25, and H to O within 1.3.", "film's_making": "The film is modelled by 8 cubic, periodic and stoichiometric cells of 180 atoms, with no surface and no hydrogen of their own. A learned potential cooled each from a melt, at 10 K/ps from 1,900 to 700 K, at no pressure. r²SCAN relaxed the cells to zero pressure, though a cube keeps a shear stress of about 1 GPa, and aged them: it put a vacancy (neutral, and +2) or a proton at each O, or a hydride beside each metal atom, relaxed, undid that and relaxed again, and kept any form that was over 0.04 eV lower with no O–O or metal–metal bond. A wider search can still find lower ones. A sputtered or ALD film isn't made so, and its structure may differ.", "known_errors": "Against PySCF's r²SCAN with all electrons in 11 small molecules, the gradients at In, Ga and Zn were on average 10 to 12% too small with the usual potentials, and 2 to 4% with semicore ones, which free the next s and p shells. With either they were about 4% too small at O, and 3% too large at H. In four cells of amorphous InGaZnO₄, semicore potentials raised In's by 10%, Ga's by 9% and Zn's by 4%. No value here is corrected for that. In five defects' cells with the usual potentials, a cutoff of 600 eV or four k-points moved an element's in r²SCAN by under 1% on average. No larger cell was tried, and no second code has repeated a film.", "lab_check": "Against seven measured couplings of Zn, Ga and O in crystalline oxides and hydroxides, r²SCAN's median miss was 20%, which misses our bar of 15%, LAK's 20% and HSE06's 18%. r²SCAN's were 20 to 26% too small at three Ga, 43% at the one Zn, and up to 17% too large at three O. With semicore potentials, which we tried afterwards, its median miss was 18%. We found none at In or H, or in a film.", "series": "Quadrupole couplings: single H atoms in oxygen vacancies in amorphous In–Ga oxide (In:Ga = 1:2)", "cell": {"name": "cell 7, site 105", "atoms_with_no_defect": "In24 Ga48 O108", "side_Å": 13.11, "film's_density_g/cm³": 5.82}, "charge": "+1", "hydrogen_is": "H on metal", "metals_about_the_vacant_site_in_the_perfect_film": "Ga3", "atoms_within_4_Å_of_the_defect_or_described_below,_by_their_numbers_in_this_cell,_xyz_in_Å": "the vacant site: -0.26 -0.16 0.01; H 179: 0.00 0.00 0.00; Ga 68: 1.18 0.91 -0.53; Ga 67: -2.27 0.70 0.61; O 86: -2.30 -1.16 0.66; O 135: 1.17 -0.15 -2.36; O 87: 2.67 -0.30 -0.04; O 151: -1.65 2.11 -0.43; Ga 57: -1.42 -2.58 -0.14; O 144: 0.97 2.23 1.15; O 78: -1.40 1.00 2.23; Ga 56: 1.90 -1.98 0.83; Ga 42: -0.29 -0.30 2.94; O 142: 1.33 -1.07 2.45; O 165: 0.22 -3.04 0.74; O 160: -0.70 -2.58 -1.93; Ga 29: -0.27 -1.09 -3.05; Ga 49: -0.41 3.20 0.42; O 147: 1.69 2.37 -1.52; O 84: -1.70 -0.03 -2.96; O 124: 2.34 -2.73 -0.95; O 129: -1.27 -1.84 3.25; In 20: 3.05 -1.21 -2.22", "about_this_form": ["A wider search in r²SCAN has since found a lower form at this site and charge."], "nuclei": [{"nucleus": "²H of atom 179", "is": "an H on metal", "neighbours_(and_how_many_O_each_metal_has)": "Ga at 1.58 Å (4 O); nearest O at 2.64 and 2.66 Å", "C_Q_MHz": {"r²SCAN": 0.072, "LAK": 0.075, "HSE06": 0.072}, "η": {"r²SCAN": 0.09, "LAK": 0.1, "HSE06": 0.09}}, {"nucleus": "¹⁷O of atom 129", "is": "the most changed O within 4 Å", "neighbours_(and_how_many_O_each_metal_has)": "Ga at 1.85 Å (4 O), In at 2.17 Å (6 O), Ga at 2.21 Å (5 O), In at 2.28 Å (6 O)", "from_the_defect_Å": 3.78, "in_the_perfect_film": "Ga at 1.83 Å (4 O), In at 2.13 Å (6 O), In at 2.20 Å (6 O)", "moved_from_there_Å": 0.25, "in_the_perfect_film_in_r²SCAN": {"C_Q_MHz": 3.59, "η": 0.91}, "C_Q_MHz": {"r²SCAN": -2.15, "LAK": -2.01, "HSE06": -2.27}, "η": {"r²SCAN": 0.85, "LAK": 0.93, "HSE06": 0.78}}, {"nucleus": "⁷¹Ga of atom 68", "is": "the nearest metal to an H on metal", "neighbours": "O at 1.84, 1.99, 2.12 and 2.15 Å; H at 1.58 Å; nearest metal Ga at 2.94 Å", "from_the_defect_Å": 1.58, "in_the_perfect_film": "O at 1.85, 1.86, 1.98, 2.08 and 2.10 Å; nearest metal Ga at 2.96 Å", "moved_from_there_Å": 0.04, "in_the_perfect_film_in_r²SCAN": {"C_Q_MHz": -28.2, "η": 0.18}, "C_Q_MHz": {"r²SCAN": -39.0, "LAK": -39.3, "HSE06": -40.5}, "η": {"r²SCAN": 0.18, "LAK": 0.18, "HSE06": 0.18}}], "other_atoms_within_4_Å": {"columns": "the atom (and its neighbours), its distance from the defect in Å, C_Q in MHz in the perfect film in r²SCAN, the same here in r²SCAN, LAK and HSE06, and η here in r²SCAN", "rows": ["Ga 67 (4 O, was 5 O) 2.27 15.6 24.6 24.6 25.3 0.41", "O 86 (Ga3) 2.37 6.16 6.84 6.50 7.02 0.22", "O 135 (In2Ga2) 2.64 -1.53 -1.54 -1.42 -1.64 0.53", "O 87 (InGa3) 2.69 3.76 3.60 3.49 3.64 0.43", "O 151 (InGa2) 2.69 4.17 4.31 4.04 4.46 0.34", "Ga 57 (5 O, was 4 O) 2.69 -15.8 20.4 20.5 21.0 0.59", "O 144 (InGa2) 2.69 4.03 3.29 3.09 3.41 0.71", "O 78 (InGa2) 2.75 5.20 5.32 4.99 5.50 0.41", "Ga 56 (5 O) 2.87 -10.7 -10.1 -10.1 -10.4 0.48", "Ga 42 (4 O) 2.93 23.2 22.9 22.9 23.6 0.42", "O 142 (Ga3) 2.99 6.42 6.55 6.21 6.70 0.24", "O 165 (In2Ga2) 3.01 3.93 3.98 3.82 4.09 0.47", "O 160 (InGa3) 3.13 3.30 -3.22 -3.06 -3.32 0.93", "Ga 29 (4 O) 3.20 -21.6 -20.1 -20.1 -21.2 0.42", "Ga 49 (4 O) 3.25 -15.1 -17.1 -17.2 -17.9 0.70", "O 147 (InGa2) 3.28 -5.13 -5.14 -4.91 -5.29 0.65", "O 84 (Ga2) 3.30 -6.94 -6.95 -6.39 -7.27 0.43", "O 124 (In3Ga) 3.72 -1.91 1.77 1.61 1.86 0.95", "In 20 (6 O) 3.96 148 153 152 160 0.14"]}, "run_times": ["r²SCAN ground state, with core levels and field gradients, in VASP, 2 runs (180 atoms): 566 to 634 s each on 16 vCPUs (Intel Xeon).", "LAK ground state, with core levels and field gradients, in VASP (180 atoms): 1,015 s on 16 vCPUs (AMD EPYC).", "HSE06 ground state, with core levels and field gradients, in VASP (180 atoms): 2,794 s on 16 vCPUs (Intel Xeon)."]}